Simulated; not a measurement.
{"material": "amorphous SiO₂/largely crystalline HfO₂ with an oxide layer of 50% La and 50% Tm", "family": "dipole layers between amorphous silica and largely crystalline hafnia", "design": {"dopant": "La", "codopant": "Tm", "share": 50}, "added_cations_1e14_per_cm2": {"La": 3.63, "Tm": 3.63}, "method": "Learned potentials made this structure. NEP89 quenched the two films, and PET-MAD relaxed them, and then, with every mass set to 25 u, melted the middle of the stack at 5000 K, held it at 3200 K for 4.5 ps, cooled it to 1400 K in 9 ps and then to 100 K, and relaxed it. r²SCAN in our DFT code at 500 eV (PAW, Γ point, dipole correction) then relaxed it for up to 12 steps, towards 0.12 eV/Å. Atoms tagged 0 stayed where the potentials put them, and those tagged 2 moved as one body. The undoped stacks' and crystalline oxides' values were calculated beforehand in our DFT code, with the same PAW files. A threshold shift is the vacuum step of a blank, which is the same stack with a layer of HfO₂, less this stack's. The learned potential is poor for open 4f shells, so it melted Lu in place of Tm, and only the DFT relaxation tells the two apart. There Tm is trivalent, with its 4f electrons held in the core, so their levels are left out of the gap.", "check_against_measurements": "This method missed its check: for six elements, differences between mean shifts were 0.32 V off, where 0.25 was allowed and predicting no change gives 0.44. That supports a large change's direction, and not its size. The other quantities are unchecked. No measured shift was compared for Tm.", "limits": "There is no silicon channel, gate metal or fixed charge, and the layer was put at the interface by hand. The potentials have no explicit long-range electrostatics. PET-MAD's energies favour large dipoles more than r²SCAN's do, so it probably exaggerates differences between layers. The slab's free faces can set its gap. The melt's height is fixed by an assumed volume for each oxide, which the added thickness mostly repeats.", "note": "This is one small glass. Its step scatters from glass to glass by 0.6 to 1.2 V, depending on the layer, so only the mean of many is a prediction. A state's shares are as our DFT code divides it among the atoms, and another division would give other shares.", "caution": "Some of these results are doubtful; see the notes after them.", "zero_of_the_shifts": "The blank only adds HfO₂ to HfO₂, which should shift nothing, yet its vacuum step lies 0.26 ± 0.05 V from that of the stack with no layer, for an unknown cause. So the zero of these shifts is unsure by about that much, and those from the blank were mostly more negative than the measured ones.", "threshold_shift_of_all_cells_V": {"mean": -0.441, "standard_error": 0.075, "cells": 128, "mean_from_the_stack_with_no_layer": -0.177}, "r2SCAN": {"vacuum_step_hafnia_less_silica_eV": -0.79, "slab_gap_eV": 4.139, "highest_filled_state_shares": {"O": 0.96, "Si": 0.0, "Hf": 0.04, "La": 0.0, "Tm": 0.0}, "lowest_empty_state_shares": {"O": 0.12, "Si": 0.0, "Hf": 0.06, "La": 0.82, "Tm": 0.0}, "threshold_shift_V": -0.769, "largest_force_left_eV_per_angstrom": 0.079, "dopants": {"La": {"effective_coordination_number": 5.81, "oxygen_bond_angstrom": 2.473, "share_of_its_oxygens_on_Si": 0.43, "share_of_its_oxygens_on_Hf": 0.65}, "Tm": {"effective_coordination_number": 5.71, "oxygen_bond_angstrom": 2.227, "share_of_its_oxygens_on_Si": 0.35, "share_of_its_oxygens_on_Hf": 0.65}}, "Si_O_Si_bridges": 41, "oxygens_on_one_Si": 14, "O_O_bonds": 0}, "structure_from_the_learned_potentials": {"cell_angstrom": [10.5, 10.5, 29.0], "elements": "O O Si O O O O Si Si O O Si O O O Si O O Si Si Si O O Si O O O Si O O Si Si O O O O O Si Si O O O Si Si O O Si O O Si O O O O O O O O O Si O Si Si O O O O Si Si O O Si O Hf O Hf O Hf Hf O O Hf Hf O O O O Hf O O O O O O O Hf O Hf O Hf O Hf O O Hf O O Hf O O O Hf O Hf O O O O O Hf O O O Hf O O O O Hf Hf O Hf Hf Hf O O O Hf O O O O O Hf La O O O O O O O Tm O La La O O O La Tm Tm O Tm", "tags": "01110100010100111001001000001100110001001010111011101010000110101111011111221112112122221122211211111212211122222222111112111212122112122221122211111111111111111111", "positions_angstrom": [[2.293, 9.936, 7.181], [7.209, 0.426, 10.506], [7.871, 1.015, 11.876], [1.997, 6.135, 13.201], [10.026, 10.475, 7.387], [0.79, 8.296, 12.064], [7.614, 9.796, 6.078], [3.198, 8.731, 6.587], [0.568, 2.601, 8.654], [3.746, 2.784, 10.369], [9.346, 1.275, 5.29], [3.689, 1.34, 11.168], [1.461, 1.271, 8.662], [9.196, 4.045, 5.421], [4.45, 6.763, 12.374], [6.52, 6.66, 9.649], [9.256, 0.259, 12.202], [6.15, 9.936, 8.233], [1.002, 10.329, 8.081], [8.207, 6.195, 11.215], [3.392, 6.002, 7.463], [3.493, 7.612, 7.74], [7.746, 3.435, 15.262], [0.441, 7.893, 5.787], [5.853, 1.203, 6.272], [0.282, 7.858, 7.428], [1.754, 5.787, 7.53], [6.083, 5.442, 6.729], [8.145, 7.247, 12.43], [4.591, 0.361, 10.205], [0.398, 6.431, 8.239], [9.341, 2.633, 6.21], [5.196, 9.104, 12.37], [2.996, 5.175, 10.932], [2.081, 8.043, 5.515], [0.166, 2.857, 7.112], [4.703, 9.292, 6.105], [3.054, 4.087, 9.725], [6.062, 10.117, 6.617], [10.09, 9.16, 5.206], [8.11, 7.085, 9.82], [6.029, 2.026, 8.732], [7.538, 5.0, 15.687], [9.2, 10.286, 5.981], [0.93, 9.43, 9.48], [1.561, 3.76, 9.22], [1.361, 8.24, 10.468], [9.614, 5.577, 7.643], [8.107, 2.656, 11.667], [4.463, 8.11, 11.355], [9.823, 2.739, 9.706], [6.267, 6.156, 8.172], [2.957, 8.226, 10.762], [4.55, 5.86, 6.262], [0.162, 7.565, 14.478], [10.116, 6.56, 5.275], [7.469, 5.895, 5.956], [5.995, 3.833, 6.733], [8.076, 2.392, 7.19], [6.002, 0.546, 9.436], [4.363, 1.593, 12.644], [9.087, 5.544, 6.066], [9.552, 3.351, 11.212], [3.85, 4.76, 8.433], [3.946, 4.428, 13.424], [0.178, 2.995, 12.272], [6.667, 5.552, 10.922], [3.338, 5.532, 12.473], [6.465, 2.39, 7.215], [9.256, 4.978, 11.244], [0.72, 6.858, 9.786], [1.444, 7.627, 13.514], [7.265, 1.31, 18.46], [7.137, 9.405, 16.423], [4.548, 0.512, 21.785], [8.04, 1.774, 23.364], [9.918, 9.631, 20.148], [3.52, 8.678, 16.023], [2.943, 1.255, 17.201], [6.286, 2.925, 23.793], [3.928, 9.926, 17.669], [4.582, 9.133, 19.392], [9.787, 4.36, 22.262], [2.541, 1.815, 19.355], [4.548, 5.762, 21.779], [9.794, 0.484, 23.738], [1.037, 0.517, 21.78], [4.542, 7.022, 23.361], [6.299, 4.787, 16.782], [9.755, 4.238, 20.048], [9.796, 8.175, 23.791], [8.044, 8.49, 21.978], [4.545, 8.489, 21.972], [8.82, 9.139, 17.448], [6.255, 3.553, 20.072], [4.541, 1.774, 23.364], [6.355, 9.435, 20.197], [5.522, 6.334, 17.943], [8.76, 5.779, 16.403], [6.63, 2.51, 16.851], [6.753, 0.727, 15.877], [1.038, 1.775, 23.363], [6.084, 8.391, 17.808], [1.037, 3.241, 21.971], [1.04, 7.025, 23.358], [2.626, 9.445, 20.116], [2.607, 8.502, 14.203], [5.162, 0.649, 14.302], [6.297, 0.484, 23.736], [4.54, 3.236, 21.969], [2.79, 5.732, 23.723], [9.793, 9.612, 22.264], [8.036, 5.768, 21.78], [2.789, 4.355, 22.259], [8.038, 3.24, 21.973], [1.032, 5.765, 21.778], [2.598, 4.306, 20.154], [0.824, 5.176, 18.103], [7.35, 6.382, 18.907], [0.966, 0.246, 19.621], [5.344, 9.146, 15.101], [2.791, 8.172, 23.789], [4.372, 6.834, 16.244], [4.347, 3.306, 19.485], [8.247, 3.574, 18.025], [6.291, 5.732, 23.737], [4.724, 2.203, 17.836], [6.291, 8.174, 23.794], [1.067, 3.402, 19.11], [6.296, 9.607, 22.267], [8.049, 0.517, 21.782], [9.1, 5.485, 18.401], [8.159, 2.511, 19.681], [6.289, 4.359, 22.263], [9.932, 7.128, 19.218], [9.788, 2.926, 23.791], [2.791, 0.483, 23.731], [8.042, 7.022, 23.365], [2.79, 2.924, 23.789], [4.128, 7.259, 19.2], [1.914, 7.702, 16.901], [1.043, 8.492, 21.967], [9.787, 5.733, 23.733], [2.794, 9.608, 22.264], [2.532, 5.259, 16.416], [7.844, 8.584, 14.778], [4.12, 4.826, 18.197], [6.853, 1.0, 13.137], [5.411, 7.735, 10.084], [1.886, 3.009, 17.131], [2.246, 0.733, 11.467], [3.278, 0.447, 15.357], [0.16, 8.963, 16.354], [5.233, 2.474, 15.123], [6.105, 3.575, 13.263], [1.025, 1.176, 13.254], [6.838, 5.675, 14.375], [1.265, 0.027, 17.615], [10.23, 1.846, 19.431], [1.634, 6.96, 19.708], [8.178, 8.443, 19.447], [9.336, 8.912, 13.317], [10.464, 10.207, 14.676], [6.232, 7.629, 13.698]]}, "structure_after_r2SCAN": {"cell_angstrom": [10.5, 10.5, 29.0], "elements": "O O Si O O O O Si Si O O Si O O O Si O O Si Si Si O O Si O O O Si O O Si Si O O O O O Si Si O O O Si Si O O Si O O Si O O O O O O O O O Si O Si Si O O O O Si Si O O Si O Hf O Hf O Hf Hf O O Hf Hf O O O O Hf O O O O O O O Hf O Hf O Hf O Hf O O Hf O O Hf O O O Hf O Hf O O O O O Hf O O O Hf O O O O Hf Hf O Hf Hf Hf O O O Hf O O O O O Hf La O O O O O O O Tm O La La O O O La Tm Tm O Tm", "tags": "01110100010100111001001000001100110001001010111011101010000110101111011111221112112122221122211211111212211122222222111112111212122112122221122211111111111111111111", "positions_angstrom": [[2.293, 9.936, 7.181], [7.351, 0.392, 10.316], [7.906, 1.018, 11.707], [1.798, 6.036, 12.895], [10.026, 10.475, 7.387], [0.675, 8.302, 11.957], [7.614, 9.796, 6.078], [3.198, 8.731, 6.587], [0.568, 2.601, 8.654], [3.689, 2.632, 10.165], [9.346, 1.275, 5.29], [3.591, 1.23, 11.024], [1.461, 1.271, 8.662], [9.196, 4.045, 5.421], [4.373, 6.716, 12.349], [6.51, 6.633, 9.657], [9.242, 0.26, 12.153], [6.15, 9.936, 8.233], [1.002, 10.329, 8.081], [8.172, 6.131, 11.216], [3.392, 6.002, 7.463], [3.493, 7.612, 7.74], [7.747, 3.13, 14.723], [0.441, 7.893, 5.787], [5.853, 1.203, 6.272], [0.282, 7.858, 7.428], [1.754, 5.787, 7.53], [6.083, 5.442, 6.729], [8.031, 7.218, 12.381], [4.643, 0.281, 10.191], [0.398, 6.431, 8.239], [9.341, 2.633, 6.21], [5.073, 9.094, 12.408], [3.13, 5.018, 10.905], [2.081, 8.043, 5.515], [0.166, 2.857, 7.112], [4.703, 9.292, 6.105], [3.054, 4.008, 9.654], [6.062, 10.117, 6.617], [10.09, 9.16, 5.206], [8.096, 7.036, 9.822], [6.029, 2.026, 8.732], [7.626, 4.686, 15.177], [9.2, 10.286, 5.981], [0.895, 9.409, 9.435], [1.538, 3.786, 9.19], [1.326, 8.236, 10.422], [9.614, 5.577, 7.643], [8.125, 2.656, 11.569], [4.408, 8.082, 11.354], [9.829, 2.742, 9.692], [6.267, 6.156, 8.172], [2.918, 8.18, 10.726], [4.55, 5.86, 6.262], [0.001, 7.376, 14.27], [10.116, 6.56, 5.275], [7.469, 5.895, 5.956], [5.995, 3.833, 6.733], [8.076, 2.392, 7.19], [6.032, 0.537, 9.408], [4.18, 1.584, 12.497], [9.087, 5.544, 6.066], [9.59, 3.346, 11.209], [3.85, 4.76, 8.433], [3.743, 4.471, 13.534], [0.215, 2.941, 12.25], [6.644, 5.466, 10.869], [3.252, 5.501, 12.424], [6.465, 2.39, 7.215], [9.277, 4.968, 11.249], [0.721, 6.83, 9.776], [1.276, 7.501, 13.327], [7.309, 0.848, 17.83], [7.111, 9.455, 16.346], [4.605, 0.147, 21.275], [8.097, 1.409, 22.854], [10.001, 9.218, 19.674], [3.499, 8.414, 15.746], [3.006, 0.932, 16.822], [6.343, 2.56, 23.282], [4.05, 9.658, 17.332], [4.651, 8.764, 19.011], [9.843, 3.995, 21.751], [2.553, 1.466, 18.916], [4.604, 5.397, 21.269], [9.85, 0.119, 23.228], [1.093, 0.153, 21.27], [4.599, 6.657, 22.851], [6.399, 4.518, 16.291], [9.791, 3.861, 19.534], [9.852, 7.81, 23.28], [8.1, 8.125, 21.467], [4.602, 8.124, 21.462], [8.82, 8.988, 17.197], [6.329, 3.139, 19.556], [4.598, 1.409, 22.854], [6.441, 9.136, 19.731], [5.631, 6.048, 17.464], [8.888, 5.386, 15.877], [6.619, 2.274, 16.328], [6.785, 0.588, 15.28], [1.094, 1.41, 22.852], [6.185, 8.066, 17.488], [1.094, 2.877, 21.461], [1.096, 6.66, 22.847], [2.674, 9.075, 19.637], [2.493, 8.295, 13.999], [5.122, 0.389, 13.966], [6.353, 0.119, 23.225], [4.597, 2.871, 21.459], [2.846, 5.367, 23.213], [9.85, 9.247, 21.754], [8.092, 5.403, 21.27], [2.845, 3.99, 21.748], [8.094, 2.876, 21.463], [1.088, 5.4, 21.267], [2.644, 3.982, 19.639], [0.853, 4.749, 17.594], [7.45, 5.978, 18.418], [1.011, -0.12, 19.163], [5.317, 9.048, 14.994], [2.847, 7.807, 23.279], [4.585, 6.638, 15.695], [4.407, 2.995, 19.012], [8.277, 3.178, 17.513], [6.348, 5.368, 23.227], [4.782, 1.854, 17.439], [6.347, 7.809, 23.284], [1.102, 3.043, 18.645], [6.352, 9.243, 21.756], [8.105, 0.152, 21.272], [9.206, 5.091, 17.858], [8.2, 2.075, 19.118], [6.346, 3.994, 21.753], [10.028, 6.83, 18.454], [9.844, 2.561, 23.28], [2.847, 0.118, 23.221], [8.098, 6.657, 22.855], [2.846, 2.559, 23.279], [4.212, 6.895, 18.729], [2.027, 7.286, 16.633], [1.099, 8.127, 21.457], [9.843, 5.369, 23.223], [2.85, 9.243, 21.754], [2.752, 4.802, 15.844], [7.776, 8.472, 14.738], [4.238, 4.501, 17.689], [6.689, 0.986, 12.75], [5.411, 7.709, 10.126], [1.95, 2.649, 16.649], [2.178, 0.561, 11.304], [3.23, 0.186, 14.973], [0.122, 8.571, 16.161], [5.116, 2.304, 14.824], [5.926, 3.394, 12.92], [1.031, 1.013, 13.208], [6.887, 5.412, 13.933], [1.394, -0.406, 17.192], [10.249, 1.456, 18.897], [1.734, 6.57, 19.101], [8.231, 7.998, 19.026], [9.192, 8.878, 13.232], [10.47, 9.991, 14.564], [6.149, 7.426, 13.764]]}, "notes_on_the_results": {"known_limit": "Where our DFT code holds a lanthanide's 4f shell in the core, it uses pslibrary's PAW files with an added f projector. That projector was set by agreement with VASP, so a repeat in VASP isn't wholly independent. "}, "run_times": ["melt and quench of 2 cells with the learned potential PET-MAD, 64 runs (164 atoms): 2,121 to 5,505 s each on 4 vCPUs (AMD EPYC, Intel Xeon).", "r²SCAN relaxation in our DFT code, 128 runs (164 atoms): 119 to 1,366 s each on 16 vCPUs (AMD EPYC, Intel Xeon).", "HSE06 single point in our DFT code, 4 runs (164 atoms): 464 to 1,400 s each on 16 vCPUs (AMD EPYC, Intel Xeon)."]}